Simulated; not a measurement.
{"formula": "HfPdCu4", "space_group": "F-43m", "property": "Bader charges", "method": {"name": "r²SCAN, with Bader's analysis of the density", "program": "our DFT code", "known_error": "In our tests on over 100 crystals, our DFT code's and VASP's mean charges of an element differed by 0.01 e in the median, and by about 0.3 e at most, in perchlorates, where our DFT code's match a calculation with all the electrons."}, "notes": ["A Bader charge is not an oxidation state: in a salt it's usually smaller, and in an alloy it also counts how the atoms share the space.", "Our own script averages the atoms' charges, and gives any maximum of the density on a bond between two like atoms of a non-metal or metalloid to those atoms.", "Electrons between the atoms, as in an electride, count as an atom's unless the density has a maximum there.", "The values leave out spin–orbit coupling."], "structure": {"cell": {"a": 6.833}, "sites": [["Hf", "4a", 0, 0, 0], ["Pd", "4c", 0.25, 0.25, 0.25], ["Cu", "16e", 0.6245, 0.6245, 0.6245]], "relaxed_in": "r²SCAN", "starting_structure": "a calculated one from the Open Quantum Materials Database"}, "values": {"mean_charges_e": {"Hf": 1.74, "Pd": -0.7, "Cu": -0.26}, "mean_basin_volumes_Å3": {"Hf": 13.2, "Pd": 17.9, "Cu": 12.2}}, "ground_state": {"method": "r²SCAN", "program": "our DFT code", "energy_above_hull_meV_per_atom": 0, "magnetic_order": "none"}, "run_times": {"this_property": ["Our DFT code, r²SCAN single point with Bader charges (6 atoms, 10×10×10 k-mesh): 17 s on 4 vCPUs (AMD EPYC)."]}}